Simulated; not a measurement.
{"material": "amorphous Al₂SiO₅", "defect": "interstitial C", "method": "These results are calculated by density functional theory, in the hybrid HSE06 unless a key names another functional. The film is modelled by 6 periodic cells, with no surface, which were chosen from 8 for a low energy, a wide gap and few dangling bonds. First the learned potential PET-MAD-S 1.6 quenched them from the melt at about 70 K/ps, with springs to keep hot anions from pairing. r²SCAN then aged each by keeping whichever of over 100 local disturbances lowered it, and r²SCAN+rVV10 relaxed it to zero stress. Plain r²SCAN then relaxed its atoms once more. Each site is a random hollow of a cell. The film only relaxes about the defect, and isn't melted or annealed with it, so an impurity that was there during growth may be bonded otherwise. The search can move the defect by a bond or more, and to another place at each charge. Our plane-wave PAW DFT code relaxed each charge at fixed volume and spin, first in r²SCAN (500 eV) from distorted starts and from the neighbouring charges' structures, and then in HSE06 (450 eV) from the best of those, at the k-point (¼, ¼, ¼), with Γ too for the band edges. Spin–orbit coupling and zero-point motion are left out. Charged cells have Kumagai and Oba's correction, and vertical levels that of Gake et al., both in our own code, with the film's dielectric constants from perturbation theory in r²SCAN, at Γ in one to three of its cells.", "known_error": "In our tests, mostly on vacancies, H and main-group guests in oxides and nitrides, a site's thermodynamic level in HSE06 moved by 0.05 eV in VASP at the same structures (root mean square), by 0.2 in a cell four times as large, and by 0.2 with 60% more starts, which moved a mean of six sites by 0.1. Most hardly moved, and a few by 1 eV or more. Those starts moved HSE06's vertical levels by 0.4 eV, and formation energies in both HSE06 and r²SCAN by 0.2, apart from two sites in Si₃N₄. Where we compared them, HSE06's gaps of such cells lay from about 1.5 eV under measured ones (SiO₂ and AlN) to about 1 over (Nb₂O₅), so whether a level near an edge is in a real film's gap isn't settled.", "check_against_measurements": "In HSE06, eleven vertical levels in amorphous oxides were 0.9 eV from measured absorption, photoemission and detrapping energies (root mean square), which misses our bar of 0.6, though an absorption also has the attraction that these leave out. The error in a change was 1.2 eV, against 2.1 for predicting none. HSE06's thermodynamic levels in two silicate glasses failed against redox potentials in melts: under 80% of pairs were in order, and changes were worse than predicting none. A melt compensates each charge and these cells don't, and the errors follow the defect's charge, by about 1 eV for each unit.", "warnings": ["Some of these results are doubtful; see the notes after them."], "definitions": "A level is the Fermi level at which two relaxed charges are equal in energy, whatever barrier lies between them. A vertical level keeps the atoms of its first charge, and has no attraction between electron and hole. Each method's edges are its own highest filled and lowest empty levels of the same cell with nothing added. They can be tail states, and they and the film's own traps can lie on the miscoordinated atoms that a fast quench leaves. U is the level at which a charge gains an electron less that at which it loses one. It is given only at sites where every carrier is on or beside the defect, and the spin on the C changes in both steps with no bond between anions made or broken, so its mean needn't be the difference of the mean levels. A carrier counts as spread if under about half of it lies in a sphere of 15 atoms' volume. So small a cell can't hold a shallow, hydrogen-like state. A state with no unpaired electron is spin-restricted. Each method has its own state of each charge, which is the lowest that it found, except that one with a spread carrier has to be 0.7 eV lower to count, and one with a carrier trapped elsewhere 0.5 eV. Charges that weren't tried can be lower, as the film itself can trap further carriers. A bond is any contact within 0.45 Å of the covalent radii's sum that no third atom bridges at over 80°. Formation energies have the Fermi level at the method's own valence edge, and exchange atoms with graphite. They leave out what the glass itself gained, where undoing the defect shows a gain. If the C held all the change, its formal valence would be the charge. An atom's spin or share is that in its Voronoi cell.", "charges_tried": ["+2", "+1", "0", "−1", "−2"], "charges_left_out_as_too_large_for_the_cell": ["+4", "+3", "−3", "−4"], "site": "1 of 6", "place_angstrom": [10.58, 10.25, 3.71], "the_host_cells_atoms_by_number_of_bonds_in_r2scan": {"Al": {"4": 12, "5": 13, "6": 3}, "O": {"2": 24, "3": 45, "4": 1}, "Si": {"4": 14}}, "structure_before_relaxing_made_from_the_r2scan_host": {"lattice_angstrom": [[10.888, -0.079, 0.118], [-0.082, 11.377, -0.015], [0.118, -0.008, 10.495]], "positions_angstrom": {"Al1": [5.5, 3.49, 6.56], "Al2": [3.25, 6.73, 4.83], "Al3": [6.66, 0.63, 7.4], "Al4": [4.6, 1.28, 4.13], "Al5": [5.58, 9.27, 8.54], "Al6": [2.95, 8.2, 7.09], "Al7": [7.07, 10.8, 4.66], "Al8": [3.41, 3.93, 8.96], "Al9": [7.32, 7.3, 9.79], "Al10": [5.55, 6.61, 2.05], "Al11": [2.22, 10.09, 4.27], "Al12": [3.29, 8.35, 0.02], "Al13": [9.61, 1.82, 4.29], "Al14": [3.8, 2.05, 1.01], "Al15": [4.62, 9.95, 5.51], "Al16": [9.02, 7.96, 2.28], "Al17": [9.33, 3.24, 0.22], "Al18": [4.74, 3.98, 3.48], "Al19": [0.73, 3.46, 8.5], "Al20": [0.29, 7.69, 0.63], "Al21": [0.45, 5.85, 3.08], "Al22": [9.62, 0.6, 8.81], "Al23": [5.57, 4.76, 10.39], "Al24": [9.42, -0.14, 6.18], "Al25": [1.47, 1.46, 10.24], "Al26": [2.8, 3.67, 5.83], "Al27": [2.96, 6.21, 1.85], "Al28": [4.69, -0.07, 9.98], "O29": [5.91, 11.35, 5.91], "O30": [1.87, 6.25, 0.49], "O31": [9.1, 10.78, 9.96], "O32": [1.72, 8.86, 0.59], "O33": [4.51, 9.3, 7.14], "O34": [0.99, 4.33, 2.47], "O35": [4.35, 5.15, 2.04], "O36": [3.22, 8.73, 5.03], "O37": [10.42, 9.11, 1.55], "O38": [6.43, 4.31, 2.99], "O39": [10.54, 5.6, 7.31], "O40": [1.7, 6.98, 6.1], "O41": [3.65, 11.17, 4.59], "O42": [5.31, 0.79, 0.88], "O43": [8.51, 4.02, 7.63], "O44": [0.67, 11.32, 0.34], "O45": [1.83, 0.62, 6.98], "O46": [5.75, 11.18, 8.64], "O47": [1.2, 3.31, 6.74], "O48": [8.55, 3.14, 4.03], "O49": [3.86, 3.46, 7.25], "O50": [7.46, 1.96, 1.91], "O51": [10.23, 4.3, 9.44], "O52": [8.65, 0.37, 4.58], "O53": [5.95, 7.41, 8.39], "O54": [0.13, 1.73, 8.78], "O55": [10.65, 5.82, 4.75], "O56": [7.1, 9.13, 9.48], "O57": [8.29, 8.26, 0.65], "O58": [6.04, 5.1, 6.8], "O59": [0.31, 7.16, 9.46], "O60": [4.07, 7.54, 1.37], "O61": [4.59, 5.35, 8.96], "O62": [3.29, 0.87, 10.16], "O63": [10.76, 2.5, 0.82], "O64": [1.71, 10.34, 2.67], "O65": [2.11, 6.65, 3.3], "O66": [5.18, 2.76, 5.01], "O67": [10.33, 6.69, 2.04], "O68": [6.23, 6.29, 0.43], "O69": [0.82, 10.29, 5.3], "O70": [8.49, 6.39, 8.93], "O71": [5.0, 6.9, 3.96], "O72": [6.0, 9.29, 4.45], "O73": [4.32, 2.37, 2.73], "O74": [2.09, 2.12, 1.46], "O75": [2.94, 7.51, 8.95], "O76": [10.37, 10.71, 7.55], "O77": [4.47, 9.56, 9.96], "O78": [8.22, 9.8, 5.94], "O79": [1.95, 5.09, 8.53], "O80": [2.09, 2.92, 9.43], "O81": [8.64, 4.15, 1.52], "O82": [7.24, 10.61, 1.37], "O83": [10.53, 1.4, 5.81], "O84": [4.4, 3.42, 10.45], "O85": [9.08, 8.65, 3.85], "O86": [10.01, 7.87, 6.25], "O87": [4.07, 6.78, 6.61], "O88": [3.51, 4.82, 4.71], "O89": [7.44, 7.35, 5.41], "O90": [6.46, 2.4, 7.64], "O91": [2.37, 2.19, 4.96], "O92": [6.1, 0.36, 3.41], "O93": [8.39, 0.65, 7.43], "O94": [6.95, 4.0, 9.73], "O95": [1.82, 9.41, 7.62], "O96": [7.05, 7.41, 2.75], "O97": [10.97, 1.81, 3.29], "O98": [8.54, 2.11, 9.55], "Si99": [5.19, 6.17, 7.63], "Si100": [6.59, 0.62, 1.87], "Si101": [9.37, 5.23, 8.34], "Si102": [0.11, 6.65, 5.99], "Si103": [1.21, 1.78, 6.04], "Si104": [7.61, 3.11, 8.62], "Si105": [8.76, 8.36, 5.39], "Si106": [0.76, 2.8, 2.06], "Si107": [6.39, 7.7, 4.22], "Si108": [1.0, 10.53, 6.9], "Si109": [7.76, 3.45, 2.67], "Si110": [1.74, 6.44, 9.34], "Si111": [7.97, 9.81, 0.13], "Si112": [0.88, 10.13, 1.33], "C113": [10.58, 10.25, 3.71]}}, "gap_in_hse06_ev": 5.77, "gap_in_r2scan_ev": 4.63, "levels": [{"charges": "+2/+1", "above_valence_edge_in_hse06_ev": 2.47, "below_conduction_edge_in_hse06_ev": 3.31, "above_valence_edge_in_r2scan_ev": 1.67}, {"charges": "+1/0", "above_valence_edge_in_hse06_ev": 1.91, "below_conduction_edge_in_hse06_ev": 3.87, "above_valence_edge_in_r2scan_ev": 1.15}, {"charges": "0/−1", "above_valence_edge_in_hse06_ev": 4.5, "below_conduction_edge_in_hse06_ev": 1.28, "above_valence_edge_in_r2scan_ev": 3.58}, {"charges": "−1/−2", "above_valence_edge_in_hse06_ev": 4.45, "below_conduction_edge_in_hse06_ev": 1.32, "above_valence_edge_in_r2scan_ev": 3.66}, {"charges": "+2/0", "above_valence_edge_in_hse06_ev": 2.19, "below_conduction_edge_in_hse06_ev": 3.59, "above_valence_edge_in_r2scan_ev": 1.41}, {"charges": "0/−2", "above_valence_edge_in_hse06_ev": 4.47, "below_conduction_edge_in_hse06_ev": 1.3, "above_valence_edge_in_r2scan_ev": 3.62}], "vertical_levels": [{"from_charge": "+2", "to_charge": "+1", "above_valence_edge_in_hse06_ev": 4.79, "below_conduction_edge_in_hse06_ev": 0.98}, {"from_charge": "+1", "to_charge": "+2", "above_valence_edge_in_hse06_ev": -0.97, "below_conduction_edge_in_hse06_ev": 6.74, "notes_on_hse06": ["Here it lies within the valence band."]}, {"from_charge": "+1", "to_charge": "0", "above_valence_edge_in_hse06_ev": 3.56, "below_conduction_edge_in_hse06_ev": 2.21}, {"from_charge": "0", "to_charge": "+1", "above_valence_edge_in_hse06_ev": 0.41, "below_conduction_edge_in_hse06_ev": 5.36}, {"from_charge": "0", "to_charge": "−1", "above_valence_edge_in_hse06_ev": 5.95, "below_conduction_edge_in_hse06_ev": -0.18, "notes_on_hse06": ["Here it lies within the conduction band."]}, {"from_charge": "−1", "to_charge": "0", "above_valence_edge_in_hse06_ev": 3.04, "below_conduction_edge_in_hse06_ev": 2.73}, {"from_charge": "−1", "to_charge": "−2", "above_valence_edge_in_hse06_ev": 7.28, "below_conduction_edge_in_hse06_ev": -1.5, "notes_on_hse06": ["Here it lies within the conduction band."]}, {"from_charge": "−2", "to_charge": "−1", "above_valence_edge_in_hse06_ev": 2.78, "below_conduction_edge_in_hse06_ev": 2.99}], "u_by_charge_in_hse06_ev": {"+1": -0.56, "0": 2.59, "−1": -0.05}, "states_in_hse06": [{"charge": "+2", "unpaired_electrons": 0, "carriers": "on or beside the defect", "lowest_of_the_charges_tried_at_fermi_levels": "below 2.19 eV", "formation_energy_in_r2scan_ev": 1.46, "correction_included_in_hse06_ev": 1.22, "bonds_of_the_added_C": "O at 1.13, Al at 2.25 Å", "unpaired_electrons_tried_in_either_method": [0, 2], "starts": {"HSE06": 1, "r²SCAN": 16}, "largest_force_ev_per_angstrom": 0.038, "relaxed_positions_of_atoms_that_moved_over_0.15_angstrom": {"Al6": [2.85, 8.15, 7.2], "Al9": [7.19, 7.23, 9.63], "Al11": [2.78, 9.99, 3.55], "Al16": [8.8, 7.77, 2.47], "Al20": [-0.19, 8.04, 0.55], "Al22": [9.5, 0.73, 8.88], "Al24": [9.46, -0.23, 6.33], "Al25": [1.52, 1.57, 10.13], "O30": [2.15, 5.95, 0.38], "O31": [8.99, 10.89, 10.02], "O32": [1.71, 8.65, 0.45], "O34": [0.86, 4.29, 2.39], "O36": [3.32, 8.73, 4.66], "O37": [10.66, 9.65, 1.4], "O41": [3.74, 11.15, 4.42], "O44": [1.07, 11.04, -0.64], "O45": [1.88, 0.55, 7.26], "O56": [7.07, 9.03, 9.7], "O57": [8.7, 8.36, 0.76], "O59": [0.26, 7.09, 9.61], "O63": [10.72, 2.32, 0.8], "O64": [2.29, 10.56, 1.99], "O67": [10.33, 6.91, 2.1], "O69": [0.9, 9.97, 4.26], "O76": [10.37, 10.74, 7.82], "O78": [8.18, 9.75, 6.09], "O83": [10.69, 1.18, 5.84], "O91": [2.51, 1.99, 5.14], "Si103": [1.31, 1.66, 6.21], "Si108": [1.05, 10.74, 8.09], "Si112": [1.23, 10.15, 0.84], "C113": [10.88, 10.09, 5.01]}}, {"charge": "+1", "unpaired_electrons": 1, "carriers": "on or beside the defect", "formation_energy_in_r2scan_ev": 3.12, "correction_included_in_hse06_ev": 0.37, "bonds_of_the_added_C": "O at 1.18, Si at 2.01, Al at 2.08 Å", "atoms_with_most_spin": [{"atom": "C113", "spin": 0.4}, {"atom": "O69", "spin": 0.27, "from_the_added_atom_angstrom": 1.2, "bonds": "C at 1.18, Al at 2.18 Å"}], "other_minima": [{"uncorrected_energy_over_this_in_hse06_ev": 0.24, "unpaired_electrons": 1}], "unpaired_electrons_tried_in_either_method": [1], "starts": {"HSE06": 2, "r²SCAN": 24}, "largest_force_ev_per_angstrom": 0.021, "relaxed_positions_of_atoms_that_moved_over_0.15_angstrom": {"Al11": [2.55, 9.99, 4.0], "O36": [3.33, 8.7, 4.93], "O52": [8.53, 0.5, 4.64], "O64": [1.83, 10.38, 2.54], "O69": [-0.23, 10.5, 4.62], "Si108": [1.0, 10.57, 7.07], "C113": [11.69, 10.15, 5.22]}}, {"charge": "0", "unpaired_electrons": 0, "carriers": "on or beside the defect", "lowest_of_the_charges_tried_at_fermi_levels": "above 2.19 eV and below 4.47 eV", "formation_energy_in_r2scan_ev": 4.27, "bonds_of_the_added_C": "O at 1.25, Si at 1.86, Al at 1.97 Å", "unpaired_electrons_tried_in_either_method": [0, 2], "starts": {"HSE06": 1, "r²SCAN": 30}, "largest_force_ev_per_angstrom": 0.02, "relaxed_positions_of_atoms_that_moved_over_0.15_angstrom": {"Al11": [2.42, 10.01, 4.07], "O52": [8.52, 0.5, 4.64], "O64": [1.9, 10.37, 2.5], "O69": [-0.29, 10.55, 4.75], "C113": [11.72, 10.16, 5.33]}}, {"charge": "−1", "unpaired_electrons": 1, "carriers": "on or beside the defect", "formation_energy_in_r2scan_ev": 7.85, "correction_included_in_hse06_ev": 0.2, "bonds_of_the_added_C": "O at 1.33, Si at 1.81, Al at 1.88 Å", "atoms_with_most_spin": [{"atom": "C113", "spin": 0.57}, {"atom": "O69", "spin": 0.2, "from_the_added_atom_angstrom": 1.3, "bonds": "C at 1.33, Al at 1.80 Å"}], "unpaired_electrons_tried_in_either_method": [1, 3], "starts": {"HSE06": 1, "r²SCAN": 28}, "largest_force_ev_per_angstrom": 0.011, "relaxed_positions_of_atoms_that_moved_over_0.15_angstrom": {"Al11": [2.32, 10.06, 4.14], "O52": [8.49, 0.54, 4.68], "O64": [1.96, 10.33, 2.49], "O69": [-0.44, 10.46, 4.8], "O85": [8.93, 8.61, 3.81], "O95": [1.93, 9.48, 7.73], "C113": [11.7, 10.2, 5.35]}}, {"charge": "−2", "unpaired_electrons": 0, "carriers": "on or beside the defect", "lowest_of_the_charges_tried_at_fermi_levels": "above 4.47 eV", "formation_energy_in_r2scan_ev": 11.51, "correction_included_in_hse06_ev": 0.84, "bonds_of_the_added_C": "O at 1.43, Si at 1.82, Al at 1.89, Si at 1.93 Å", "other_minima": [{"uncorrected_energy_over_this_in_hse06_ev": 0.53, "unpaired_electrons": 2}], "unpaired_electrons_tried_in_either_method": [0, 2], "starts": {"HSE06": 2, "r²SCAN": 21}, "largest_force_ev_per_angstrom": 0.009, "relaxed_positions_of_atoms_that_moved_over_0.15_angstrom": {"Al4": [4.34, 1.41, 4.24], "Al13": [9.62, 1.93, 4.45], "Al19": [0.75, 3.28, 8.34], "O45": [1.94, 0.75, 7.29], "O47": [1.28, 3.19, 6.62], "O48": [8.68, 3.27, 3.88], "O52": [8.43, 0.66, 4.72], "O54": [0.07, 1.71, 8.95], "O63": [10.73, 2.45, 0.96], "O64": [1.86, 10.15, 2.59], "O69": [-0.38, 10.64, 4.8], "O81": [8.6, 4.12, 1.34], "O83": [10.44, 1.58, 6.0], "O91": [2.68, 2.04, 5.01], "O97": [11.08, 1.96, 3.52], "Si103": [1.28, 1.41, 5.86], "Si108": [1.09, 10.67, 7.06], "C113": [11.82, 10.89, 5.39]}}], "notes_on_the_results": {"warnings": ["HSE06 often shares a hole between two O in silica, as at five of our six sites of Al there, where spin resonance finds it on one."]}}